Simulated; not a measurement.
{"formula": "CaO2", "space_group": "C2/c", "property": "point defect", "of": {"defect": "C on O's site"}, "method": {"name": "HSE06 supercell at one k-point, with the atoms held where r²SCAN left them after a search in PBEsol, and corrected for its size", "program": "VASP 6.6.1, with our DFT code for the band gap and the permittivities, and pydefect 0.10.1 for the correction"}, "notes": ["Charges from +2 to −2 were calculated, in a supercell of 72 atoms whose images lie 10.4 Å apart. There, at one mean-value k-point, away from Γ, VASP relaxed 17 defect structures with PBEsol, and then, with r²SCAN, the best at each charge that the defect held. A relaxation stops, often at its first step in the second functional, once it is predicted to gain under 4 meV more in the first or 8 meV in the second, and that gain is counted. One that runs out of steps may have up to 50 meV left. The size correction (after Kumagai and Oba) uses a static permittivity of 8.0 to 10.2 by axis.", "VASP then ran HSE06 on six of the defect's structures and on the perfect cell, with the atoms held. Those are the states that were stable in r²SCAN or might become so, and the hybrid hasn't tested any other charge. The valence-band top is the perfect cell's highest level, moved by r²SCAN's step from its k-point to the true top, and the gap of 5.3 eV is HSE06's by our DFT code.", "Only the nearest neighbours are listed, so longer bonds may be left out.", "The remaining notes are on the crystal's structure and ground state.", "The gap in r²SCAN is typically 20 to 30% too narrow, by our tests."], "caution": "Some of these results are doubtful; see the notes after them.", "structure": {"cell": {"a": 7.085, "b": 3.557, "c": 6.691, "beta": 118.87}, "sites": [["Ca", "4e", 0, 0.1578, 0.25], ["O", "8f", 0.1662, 0.3433, 0.0197]], "relaxed_in": "r²SCAN", "starting_structure": "a calculated one from the Open Quantum Materials Database"}, "values": {"host_band_gap_eV": 5.3, "stable_charges": null, "transition_levels": [{"charges": "+2/0", "above_valence_band_eV": 1.8, "below_conduction_band_eV": 3.51}, {"charges": "0/-2", "above_valence_band_eV": null, "below_conduction_band_eV": null}]}, "ground_state": {"method": "r²SCAN", "program": "our DFT code", "energy_above_hull_meV_per_atom": 0, "magnetic_order": "none"}, "notes_on_the_results": {"notes": ["The study in r²SCAN has these doubts. At a charge of −2, but for the move of the conduction-band bottom to HSE06's, electrons are bound hardly more deeply than in the perfect crystal, if at all, and may lie on the host. So that charge isn't counted. Whether a charge more negative than 0 is stable isn't known, since that turns on an energy that this method can't give. The hybrid ran only on its structures, so a level beside a charge of −2 isn't settled here either.", "As the Fermi level rises through the gap, the defect's charge seems to go from +2 to 0, then −2. (+2/0) lies 1.80 eV above the valence-band top and 3.51 eV below the conduction-band bottom. It takes more than one electron at once (negative U), and there the charge +1 lies 0.56 eV higher. (0/−2) isn't settled, and came out 2.91 eV above the valence-band top and 2.40 eV below the conduction-band bottom. It takes more than one electron at once (negative U), and there the charge −1 lies 0.21 eV higher.", "Counting from the valence-band top, the study from r²SCAN's energies, in the same gap, has (+2/0) at 1.59 eV; (0/−2) at 2.66 eV. Not all of that study's levels are settled.", "At a charge of −2, it has 2 O at 1.31 Å, where O had 1 O at 1.49 Å, and lies 0.4 Å off the site, and one O atom has moved 2.0 Å towards the defect's site. At a charge of 0, it has 2 O at 1.31 Å, where O had 1 O at 1.49 Å, and lies 0.4 Å off the site, and one O atom has moved 1.7 Å towards the defect's site. At a charge of +2, it has 3 O at 1.25 to 1.36 Å, where O had 1 O at 1.49 Å, and lies 0.5 Å off the site, and 2 O atoms have moved 1.5 Å towards the defect's site.", "At a charge of −2, HSE06 leaves a force of 1.6 eV/Å, net of any in the perfect cell, on an atom, so that state might gain up to some tenths of an eV by relaxing.", "HSE06 often makes so wide a gap too narrow, by a few tenths of an eV or, in the widest, by over 2 eV, so levels may lie further from one edge or both than is given, and one just inside the true gap may be missed."], "on_the_method": {"known_error": "Only two deep acceptors' levels were checked, which were 0.06 and 0.13 eV deeper than measured."}}, "run_times": {"this_property": ["Our DFT code, r²SCAN single point (6 atoms, 144 k-points): 5 s on 4 vCPUs (AMD EPYC).", "Our DFT code, HSE06 single point with band energies (6 atoms, 81 k-points, bands at 5 k-points): 21 s on 16 vCPUs (AMD EPYC).", "Our DFT code, r²SCAN single point with band energies (6 atoms, 256 k-points, bands at 4 k-points): 7 s on 4 vCPUs (AMD EPYC).", "Our DFT code, r²SCAN DFPT Γ-point phonons, permittivity and Born charges with their ground state (6 atoms, 144 k-points, further k-points of its own for the field's response): 11 s on 16 vCPUs (AMD EPYC).", "pydefect, finite-size charge corrections, 34 runs: 2 to 6 s each on 4 vCPUs (AMD EPYC), summing to 1.9 min.", "Its runs, timed or not, include those on the perfect crystal, and the semilocal search for the defect's structures."]}}